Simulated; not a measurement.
{"material": "amorphous Al₀.₆B₀.₄O₁.₅ on GaN", "family": "amorphous insulators on GaN and silicon carbide", "design": {"channel": "GaN", "host": "Al", "guest": "B", "share": 0.4, "nitrogen": 0}, "what": "one cell of amorphous Al₀.₆B₀.₄O₁.₅", "formula": "Al30B20O75", "method": "Quenched from the melt with the learned potential PET-MAD, which also gave the vibrations, and relaxed with its cell in r²SCAN (our DFT code). The gap with vibrations is from one snapshot, so its difference from the gap at rest is noisy. A gap is at Γ. It passes over one filled level for every 20 anions, and up to as many empty ones that are spread over fewer than ten atoms. The optical permittivity is from r²SCAN in VASP.", "check_against_measurements": {"summary": "Barriers for holes were compared with 18 photoemission values from three groups, mostly of simple oxides on GaN. A change of insulator within one group's values was 0.63 eV off, against 1.03 eV for predicting no change, but among the metal oxides alone it was hardly better than predicting no change. Barriers for electrons failed the same check (1.6 eV off, no better than no change), and oxynitrides, the interface's own dipole and the other properties are unchecked.", "properties": {"barrier for holes": {"bar": "missed, with an error in a change of 0.63 eV, where 0.5 was allowed and predicting no change gives 1.03", "least_change_taken_as_resolved": "0.65 eV"}}, "failed": {"barrier for electrons": "an error in a change of 1.63 eV, against a bar of 0.50 and 1.60 for predicting no change"}}, "known_limit": "Against 12 measured cases on GaN and SiC, ten of this method's conduction edges were within about 0.8 eV, as often high as low. MgO's was about 3 eV too low, and that of an oxide of Al and Ti 1.5 eV too high. So a change in the barrier for electrons between insulators was no better than predicting none.", "caveats": ["By our own rule, a cell is partly crystallised if its cations' strongest Bragg peak is over half a perfect crystal's. Glassy ones have 0.15 to 0.4 of it, and some lie between.", "The hybrid's gaps of these glasses can miss those of real films by about 2 eV either way. Silica's is 9.9 eV against a measured 8.9 (Afanas'ev and Stesmans, 2000), and MgO's barriers on GaN are 2.3 eV for holes and 0.1 for electrons, against a measured 1.2 and 2.8 (Supardan and colleagues, 2019)."], "quench_ps": 14.4, "partly_crystallised": false, "density_g_cm3": 2.304, "optical_permittivity_zz": 2.296, "gap_ev": {"r2scan": 4.76, "hse06": 5.917, "dielectric_dependent_pbe0": 8.544, "dielectric_dependent_pbe0_with_vibrations": 8.201}, "cations": {"Al": {"anions_around": 4.367, "median_bond_angstrom": 1.801}, "B": {"anions_around": 2.95, "median_bond_angstrom": 1.367}}, "largest_force_left_ev_angstrom": 0.05, "structure_from_learned_potential": {"lattice_angstrom": [[11.728, 0.0, 0.0], [0.0, 11.728, 0.0], [0.0, 0.0, 11.728]], "sites_fractional": [["O", 0.639, 0.0766, 0.9648], ["O", 0.5011, 0.5252, 0.5023], ["O", 0.7816, 0.748, 0.0444], ["O", 0.8017, 0.5035, 0.0329], ["Al", 0.475, 0.101, 0.4783], ["B", 0.9951, 0.1298, 0.4986], ["Al", 0.8964, 0.9397, 0.6022], ["Al", 0.7334, 0.0753, 0.8], ["O", 0.7179, 0.2661, 0.3006], ["O", 0.8885, 0.9173, 0.2401], ["B", 0.843, 0.9063, 0.842], ["B", 0.7515, 0.4843, 0.9273], ["B", 0.556, 0.1362, 0.0218], ["O", 0.9792, 0.4772, 0.1248], ["O", 0.1998, 0.3609, 0.0854], ["O", 0.0852, 0.1878, 0.7806], ["O", 0.9622, 0.6123, 0.9755], ["Al", 0.465, 0.6346, 0.1828], ["Al", 0.3607, 0.0271, 0.0168], ["Al", 0.9514, 0.2252, 0.8613], ["O", 0.4006, 0.7407, 0.0915], ["B", 0.9926, 0.9008, 0.1864], ["Al", 0.6646, 0.9298, 0.4248], ["Al", 0.852, 0.0213, 0.3506], ["O", 0.831, 0.9536, 0.735], ["Al", 0.4917, 0.4412, 0.6226], ["Al", 0.7081, 0.5657, 0.2291], ["Al", 0.1167, 0.2641, 0.3739], ["O", 0.5208, 0.9533, 0.4776], ["O", 0.8465, 0.1267, 0.8773], ["O", 0.2166, 0.5493, 0.4738], ["O", 0.3169, 0.6218, 0.8803], ["O", 0.9659, 0.1091, 0.3853], ["Al", 0.6221, 0.1573, 0.2692], ["O", 0.6636, 0.5637, 0.8995], ["B", 0.3276, 0.2417, 0.5963], ["O", 0.5926, 0.166, 0.5397], ["O", 0.9826, 0.0583, 0.5848], ["Al", 0.6555, 0.68, 0.9988], ["B", 0.5257, 0.8426, 0.5347], ["O", 0.4483, 0.146, 0.9882], ["O", 0.68, 0.8306, 0.3142], ["O", 0.2755, 0.6317, 0.6807], ["Al", 0.3557, 0.183, 0.2447], ["Al", 0.0929, 0.687, 0.1941], ["B", 0.8697, 0.4427, 0.5136], ["Al", 0.7329, 0.7127, 0.4034], ["O", 0.4637, 0.9247, 0.0384], ["B", 0.4717, 0.8141, 0.0231], ["O", 0.219, 0.7823, 0.4988], ["O", 0.1811, 0.6443, 0.0915], ["O", 0.5896, 0.1965, 0.1223], ["O", 0.0383, 0.5927, 0.3013], ["O", 0.2498, 0.9377, 0.363], ["O", 0.7745, 0.3991, 0.8596], ["O", 0.6322, 0.7964, 0.5131], ["O", 0.0417, 0.6379, 0.5484], ["O", 0.7063, 0.9432, 0.1078], ["Al", 0.157, 0.5535, 0.6156], ["O", 0.2132, 0.1657, 0.3077], ["B", 0.9181, 0.5294, 0.0406], ["Al", 0.2013, 0.0244, 0.2524], ["B", 0.6982, 0.9786, 0.0014], ["O", 0.3116, 0.0646, 0.156], ["O", 0.7202, 0.2042, 0.6967], ["O", 0.7036, 0.0493, 0.3289], ["O", 0.9297, 0.8449, 0.8822], ["Al", 0.7631, 0.8208, 0.1871], ["O", 0.4398, 0.7978, 0.5907], ["O", 0.2216, 0.3529, 0.4301], ["O", 0.3891, 0.5294, 0.1037], ["O", 0.8047, 0.4484, 0.265], ["O", 0.3953, 0.3331, 0.6078], ["O", 0.0782, 0.9731, 0.1928], ["B", 0.2554, 0.958, 0.8071], ["O", 0.9451, 0.442, 0.4376], ["O", 0.851, 0.6839, 0.4907], ["O", 0.6486, 0.586, 0.3754], ["Al", 0.06, 0.2992, 0.6658], ["Al", 0.3068, 0.6349, 0.0242], ["O", 0.4801, 0.1413, 0.3274], ["O", 0.7949, 0.4346, 0.5892], ["Al", 0.1198, 0.6513, 0.4183], ["O", 0.0006, 0.7954, 0.1261], ["O", 0.2641, 0.8577, 0.7511], ["O", 0.2257, 0.2389, 0.6628], ["O", 0.6266, 0.4185, 0.197], ["B", 0.7184, 0.3683, 0.2554], ["Al", 0.9594, 0.4608, 0.2829], ["Al", 0.0577, 0.3429, 0.1011], ["O", 0.2415, 0.0543, 0.7399], ["B", 0.9441, 0.7131, 0.5514], ["Al", 0.2988, 0.4255, 0.1655], ["Al", 0.5282, 0.3429, 0.1035], ["Al", 0.299, 0.7832, 0.6308], ["O", 0.803, 0.6809, 0.2557], ["O", 0.1513, 0.7644, 0.3182], ["O", 0.6078, 0.6343, 0.136], ["B", 0.531, 0.578, 0.4059], ["Al", 0.5551, 0.4609, 0.8428], ["O", 0.0482, 0.2353, 0.5138], ["O", 0.9646, 0.8111, 0.6044], ["Al", 0.9232, 0.7519, 0.9951], ["O", 0.7419, 0.9308, 0.9014], ["O", 0.3488, 0.1483, 0.5322], ["O", 0.2613, 0.494, 0.2902], ["O", 0.0367, 0.3287, 0.2613], ["O", 0.9195, 0.3042, 0.7287], ["Al", 0.7678, 0.3475, 0.7159], ["B", 0.1868, 0.1528, 0.7352], ["O", 0.9902, 0.2814, 0.9905], ["O", 0.5459, 0.763, 0.9511], ["O", 0.5312, 0.3855, 0.9649], ["B", 0.3434, 0.592, 0.7751], ["O", 0.6093, 0.4068, 0.7126], ["O", 0.4388, 0.5245, 0.7526], ["B", 0.6343, 0.1396, 0.6436], ["B", 0.2134, 0.8361, 0.3947], ["B", 0.2387, 0.46, 0.3964], ["O", 0.2644, 0.9723, 0.9215], ["O", 0.4027, 0.3144, 0.1878], ["O", 0.4579, 0.6252, 0.3287], ["O", 0.1055, 0.4373, 0.675], ["O", 0.6131, 0.0457, 0.7082], ["O", 0.8086, 0.9487, 0.4784]]}, "structure_after_r2scan": {"lattice_angstrom": [[11.745, -0.098, -0.11], [-0.098, 12.085, -0.078], [-0.11, -0.078, 11.302]], "sites_fractional": [["O", 0.6442, 0.0722, 0.9677], ["O", 0.5062, 0.512, 0.4982], ["O", 0.7767, 0.7453, 0.0365], ["O", 0.7929, 0.5133, 0.0465], ["Al", 0.4778, 0.0946, 0.4802], ["B", 0.9912, 0.1364, 0.4969], ["Al", 0.9045, 0.9442, 0.595], ["Al", 0.7362, 0.07, 0.8004], ["O", 0.7169, 0.2737, 0.316], ["O", 0.8883, 0.916, 0.2325], ["B", 0.8365, 0.8992, 0.8316], ["B", 0.7437, 0.4888, 0.935], ["B", 0.5624, 0.1328, 0.0244], ["O", 0.9776, 0.477, 0.1232], ["O", 0.1982, 0.3658, 0.0784], ["O", 0.0858, 0.1933, 0.7827], ["O", 0.953, 0.6091, 0.9712], ["Al", 0.4664, 0.6339, 0.1858], ["Al", 0.361, 0.0253, 0.0155], ["Al", 0.9528, 0.218, 0.8641], ["O", 0.4003, 0.7379, 0.0966], ["B", 0.992, 0.8995, 0.179], ["Al", 0.6666, 0.9292, 0.4207], ["Al", 0.8515, 0.0223, 0.3409], ["O", 0.8269, 0.948, 0.7236], ["Al", 0.4921, 0.4295, 0.618], ["Al", 0.7137, 0.5642, 0.2257], ["Al", 0.1195, 0.2691, 0.3765], ["O", 0.5242, 0.9522, 0.4759], ["O", 0.8563, 0.1138, 0.8759], ["O", 0.2109, 0.5498, 0.474], ["O", 0.3271, 0.62, 0.8799], ["O", 0.9629, 0.1131, 0.3792], ["Al", 0.625, 0.1633, 0.2801], ["O", 0.6547, 0.561, 0.9005], ["B", 0.3321, 0.2306, 0.5998], ["O", 0.5967, 0.1674, 0.5351], ["O", 0.9779, 0.0688, 0.5869], ["Al", 0.6469, 0.6806, 0.9954], ["B", 0.5304, 0.8456, 0.5381], ["O", 0.4546, 0.1373, 0.989], ["O", 0.6811, 0.8271, 0.3118], ["O", 0.2796, 0.6327, 0.6777], ["Al", 0.3549, 0.1845, 0.2453], ["Al", 0.0884, 0.69, 0.188], ["B", 0.8736, 0.4453, 0.5208], ["Al", 0.7352, 0.7155, 0.4066], ["O", 0.4533, 0.9196, 0.041], ["B", 0.4666, 0.8126, 0.0255], ["O", 0.2267, 0.7799, 0.4931], ["O", 0.175, 0.649, 0.0822], ["O", 0.5972, 0.1991, 0.1247], ["O", 0.0406, 0.5977, 0.301], ["O", 0.2434, 0.9424, 0.365], ["O", 0.775, 0.4064, 0.8683], ["O", 0.6364, 0.8028, 0.5178], ["O", 0.0471, 0.6474, 0.5556], ["O", 0.6998, 0.9312, 0.1063], ["Al", 0.1535, 0.5547, 0.6196], ["O", 0.2112, 0.1697, 0.3091], ["B", 0.9125, 0.5313, 0.0431], ["Al", 0.1969, 0.0297, 0.252], ["B", 0.6955, 0.9718, 0.9998], ["O", 0.309, 0.0676, 0.1559], ["O", 0.7178, 0.206, 0.7077], ["O", 0.7032, 0.0499, 0.3231], ["O", 0.9194, 0.8333, 0.8683], ["Al", 0.7639, 0.8156, 0.1836], ["O", 0.4448, 0.802, 0.5962], ["O", 0.222, 0.3578, 0.4376], ["O", 0.3861, 0.5318, 0.104], ["O", 0.8078, 0.451, 0.2756], ["O", 0.4007, 0.3201, 0.6039], ["O", 0.0776, 0.9713, 0.1848], ["B", 0.2438, 0.9597, 0.7986], ["O", 0.9545, 0.4518, 0.45], ["O", 0.8526, 0.6909, 0.5021], ["O", 0.653, 0.5894, 0.3787], ["Al", 0.0594, 0.3047, 0.672], ["Al", 0.3042, 0.6342, 0.0261], ["O", 0.4801, 0.1423, 0.3276], ["O", 0.7948, 0.4314, 0.5924], ["Al", 0.1272, 0.6597, 0.4199], ["O", 0.9975, 0.7951, 0.1184], ["O", 0.2611, 0.8585, 0.7496], ["O", 0.2309, 0.2334, 0.6662], ["O", 0.6292, 0.4184, 0.2029], ["B", 0.72, 0.3723, 0.2674], ["Al", 0.9635, 0.4659, 0.2888], ["Al", 0.0575, 0.3478, 0.1022], ["O", 0.2115, 0.0439, 0.7235], ["B", 0.9528, 0.724, 0.5515], ["Al", 0.3033, 0.4227, 0.1616], ["Al", 0.5327, 0.3375, 0.1078], ["Al", 0.3045, 0.7814, 0.6325], ["O", 0.8054, 0.6814, 0.2555], ["O", 0.1489, 0.7698, 0.3115], ["O", 0.6069, 0.6309, 0.1359], ["B", 0.5362, 0.5757, 0.408], ["Al", 0.55, 0.4561, 0.8434], ["O", 0.0456, 0.2397, 0.5153], ["O", 0.9839, 0.8267, 0.5859], ["Al", 0.9168, 0.7459, 0.9859], ["O", 0.7389, 0.9294, 0.8943], ["O", 0.3529, 0.1353, 0.5401], ["O", 0.2664, 0.4892, 0.2902], ["O", 0.039, 0.3375, 0.2655], ["O", 0.919, 0.3045, 0.7351], ["Al", 0.7668, 0.3469, 0.7222], ["B", 0.1794, 0.149, 0.7301], ["O", 0.9836, 0.2751, 0.9994], ["O", 0.5411, 0.7655, 0.9507], ["O", 0.5279, 0.3807, 0.9664], ["B", 0.3484, 0.5885, 0.7711], ["O", 0.6086, 0.4008, 0.7138], ["O", 0.4365, 0.5159, 0.7473], ["B", 0.6371, 0.1418, 0.6439], ["B", 0.2127, 0.8401, 0.3903], ["B", 0.2383, 0.4609, 0.399], ["O", 0.2586, 0.985, 0.915], ["O", 0.4032, 0.3126, 0.1869], ["O", 0.4608, 0.6285, 0.3362], ["O", 0.109, 0.4385, 0.6811], ["O", 0.6164, 0.0458, 0.7021], ["O", 0.8128, 0.9489, 0.47]]}, "run_times": ["r²SCAN and HSE06 on the channel's crystal in our DFT code (4 atoms): 11 s on 16 vCPUs (Intel Xeon).", "melt, quench and vibrations of the glass with PET-MAD, 6 runs (125 atoms): 1,230 to 2,895 s each on 4 vCPUs (AMD EPYC, Intel Xeon).", "r²SCAN relaxation of the glass in our DFT code, 6 runs (125 atoms): 151 to 278 s each on 16 vCPUs (AMD EPYC).", "levels of the glass in our DFT code, once with HSE06 and twice with dielectric-dependent PBE0, 6 runs (125 atoms): 172 to 465 s each on 16 vCPUs (AMD EPYC, Intel Xeon).", "melt and quench of the insulator on the channel with PET-MAD, 10 runs (307 atoms): 776 to 2,250 s each on 16 vCPUs (AMD EPYC, Intel Xeon).", "r²SCAN relaxation of the stack in our DFT code, 10 runs (397 atoms): 310 to 923 s each on 16 vCPUs (AMD EPYC)."]}